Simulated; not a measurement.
{"formula": "FeCu4ZnAl2", "space_group": "P4/mmm", "property": "orbital make-up of the electronic states", "method": {"name": "r²SCAN, with Löwdin's projections of the states", "program": "our DFT code", "known_error": "In our tests on 61 crystals, our DFT code and VASP agreed within 0.05 eV on a centre and 1 point on a share nine times in ten, but another choice of orbitals often changes a share by 10 to 60% of itself, and typically moves a centre by 0.1 eV, or by 0.3 for an early metal's d and 0.7 for a metal's p."}, "notes": ["Our DFT code projects the states on free atoms' orbitals, made orthogonal by Löwdin's method, and our own script averages over energy, so counts and shares are approximate.", "A shell's centre is the mean energy of the middle 80% of its filled states, over all its element's atoms, and its marks are the means around their 10% and 90% points. Its count includes its share of the bonds, so a formally empty shell has one too.", "In our tests against measurement (in arXiv:1505.05245 and arXiv:2007.11150), r²SCAN put the d states of Zn and Cd 1.6 to 3.2 eV too high.", "Energies are from the Fermi level, and states are counted down to −12 eV, or −17 for Zn 3d and Al 3p. A shell may have gaps between its marks, so its centre is a mean and needn't be a level. Weight in a distant band can pull a mark far out, and the centre too.", "Densities of states are of both spins, and are converged to about 5%, except beside narrow peaks and in dips. Those at the Fermi level are averaged over about 0.1 eV, so beside a steep edge they take in its tail.", "The rest of the states lies in shells that aren't named, such as most elements' outer s, or in no orbital, as between the atoms. Most metals' empty p shells aren't projected on, so their neighbours' counts and shares take in part of that weight.", "The remaining notes are on the crystal's structure and ground state.", "r²SCAN puts the magnetic metals Cr, Fe and Co too low in energy beside many of their compounds, so one that has been made can seem unstable, most of all where that element is among its competing phases.", "r²SCAN can give a metal moments that are too large, or that the real one lacks, and can choose the wrong order."], "values": {"filled_shells": {"Fe 3d": {"electrons_per_atom": 6.7, "centre_eV": -2.88, "lower_mark_eV": -5.0, "upper_mark_eV": -0.6}, "Cu 3d": {"electrons_per_atom": 9.7, "centre_eV": -3.8, "lower_mark_eV": -5.0, "upper_mark_eV": -2.7}, "Zn 3d": {"electrons_per_atom": 10.0, "centre_eV": -8.01, "lower_mark_eV": -8.2, "upper_mark_eV": -7.2}, "Al 3p": {"electrons_per_atom": 3.0, "centre_eV": -3.97, "lower_mark_eV": -7.9, "upper_mark_eV": -0.8}}, "states_at_the_fermi_level_per_eV_per_atom": 0.22, "mean_states_per_eV_per_atom_in_ranges_from_the_fermi_level": {"−1.5 to 0 eV": 0.4, "−0.3 to 0 eV": 0.29, "0 to 0.3 eV": 0.22, "0 to 1.5 eV": 0.35}, "shares_at_the_fermi_level_percent": {"Al 3p": 29, "Fe 3d": 26, "Cu 3d": 14, "the rest": 30}, "states_at_the_fermi_level_per_eV_per_atom_of_its_element": {"Fe 3d": 0.46, "Cu 3d": 0.063, "Zn 3d": 0.007, "Al 3p": 0.26}}, "structure": {"cell": {"a": 4.023, "c": 6.179}, "sites": [["Fe", "1a", 0, 0, 0], ["Cu", "4i", 0, 0.5, 0.2492], ["Zn", "1d", 0.5, 0.5, 0.5], ["Al", "1b", 0, 0, 0.5], ["Al", "1c", 0.5, 0.5, 0]], "relaxed_in": "r²SCAN", "starting_structure": "a calculated one from the Open Quantum Materials Database"}, "ground_state": {"method": "r²SCAN", "program": "our DFT code", "energy_above_hull_meV_per_atom": 75, "magnetic_order": "ferromagnetic"}, "notes_on_the_results": {"notes": ["Within 1.5 eV of the Fermi level the density of states, per eV and atom and averaged over about 0.1 eV, is highest (0.51) at +0.90 eV. Within 1.5 eV of the Fermi level it is lowest (0.22) at +0.05 eV."]}, "run_times": {"this_property": ["Our DFT code, r²SCAN single point with density of states (8 atoms, 486 k-points, 2,816-point k-mesh for the density of states, spin-polarised): 62 s on 16 vCPUs (Intel Xeon)."]}}